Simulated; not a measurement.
{"formula": "Cr3B4", "space_group": "Immm", "property": "dilute substitutional solute", "of": {"solute": "Sn"}, "method": {"name": "r²SCAN supercell, relaxed in a fixed cell and corrected for its strain", "program": "dft", "known_error": "In pure non-magnetic metals, plain r²SCAN missed 22 measured heats of solution by 0.13 eV on average and up to 0.5, 32 changes of volume by 0.6 Å³ and up to 3.8, with transition metals' the worst, and 18 bindings with a vacancy by 0.07 eV and up to 0.2, and all three heats at saturation were 0.3 to 0.7 eV too high; no compound was checked; no magnet was checked in this functional."}, "notes": ["One atom of Sn took the place of one of Cr or B in an antiferromagnetic supercell of 84 atoms that repeats every 9.1 Å, and the atoms were relaxed in the fixed cell. Each of four unlike sites was calculated.", "An element's sites are numbered in the order in which the structure lists them.", "The remaining notes are on the crystal's structure and ground state.", "r²SCAN puts the magnetic metals Cr, Fe and Co too low in energy beside many of their compounds, so one that has been made can seem unstable, most of all where that element is among its competing phases.", "r²SCAN can give a metal moments that are too large, or that the real one lacks, and can choose the wrong order."], "caution": "The crystal's structure or ground state is in some doubt; see the notes after the results.", "structure": {"cell": {"a": 2.913, "b": 3.066, "c": 12.849}, "sites": [["Cr", "2a", 0, 0, 0], ["Cr", "4j", 0.5, 0, 0.1853], ["B", "4i", 0, 0, 0.4337], ["B", "4j", 0.5, 0, 0.3592]], "relaxed_in": "r²SCAN", "starting_structure": "a measured one from the Crystallography Open Database"}, "values": {"replaces": "Cr", "site": ["Cr", "4j", 0.5, 0, 0.1853], "heat_of_solution_from_its_element_eV": 4.0, "chemical_potential_of_the_replaced_atom_for_that_heat_from_its_element_eV": -0.64, "heat_of_solution_at_saturation_eV": 4.0, "change_of_volume_Å3_per_solute_atom": 10.5}, "ground_state": {"method": "r²SCAN", "program": "dft", "energy_above_hull_meV_per_atom": 11, "magnetic_order": "antiferromagnetic"}, "notes_on_the_results": {"notes": ["Its heat of solution on Cr2 is 4.00 eV, counted from grey Sn (space group Fd-3m). That is for the growth of the host that favours the solute most, with a chemical potential, counted from the element at 0 K, of −0.64 eV for Cr, in equilibrium with solid CrB from the Materials Project and solid CrB₂ from the Materials Project. The heat would be 5.67 eV on Cr1, 7.11 eV on B2 and 8.38 eV on B1, in the growth that favours each. None of the compounds of Sn that were calculated would form first in that growth, so the heat at saturation is the same. The higher the heat at saturation, the less dissolves. r²SCAN puts grey tin about 0.1 eV too low beside the metal, which raises a heat that is counted from it.", "With the Sn on Cr2, relaxing moves the nearest atoms: 7 B by 0.12 Å outwards on average. The Sn ends 0.16 Å off the site, and as nearest neighbours has 7 B at 2.27 to 2.38 Å and 4 Cr at 2.65 Å. By the cell's stress and the host's bulk modulus, each atom of Sn would swell the crystal by 10.5 Å³, or 128% of a mean atom's volume. For the fixed cell's strain, 0.08 eV has been taken off its energy there. For a large misfit, larger cells changed the heats by up to 0.2 eV in our three tests, and may change them by more. The Sn itself has next to no moment. The cell has a net moment of 2.58 μB.", "On Cr1 the Sn would change the volume by +11.0 Å³, and has 12 B at 2.38 to 2.48 Å and 4 Cr at 2.76 Å. On B2 it would change the volume by +21.1 Å³, and has 2 B at 2.09 Å and 5 Cr at 2.32 to 2.42 Å. On B1 it would change the volume by +22.4 Å³, and has 3 B at 2.06 to 2.12 Å and 2 Cr at 2.41 Å.", "No site between the atoms was calculated. Each cell was relaxed again after the Sn had been pushed 0.3 Å off its place, so that no symmetry could hold it. That gained no more than 0.02 eV. A lower form may still have been missed. Zero-point motion and the entropy of vibrations are left out.", "The remaining notes are on the crystal's structure and ground state.", "In its magnetic order, a distortion strains the crystal by up to 0.5%, which is averaged out in the structure that is given."]}, "run_times": {"this_property": ["Choice of a supercell: 2 s on 16 vCPUs (AMD EPYC).", "r²SCAN single point (14 atoms, 1,296 k-points, spin-polarised): 1.8 min on 16 vCPUs (AMD EPYC).", "r²SCAN single point, 6 runs (spin-polarised): from 93 s (14 atoms, 1,296 k-points) to 8.4 min (84 atoms, 216 k-points) on 16 vCPUs (AMD EPYC), summing to 28 min.", "r²SCAN relaxation in a fixed cell, 12 runs (84 atoms, 24 k-points, spin-polarised): from 47 s to 9.6 min (both of those: 5 steps) on 16 vCPUs (AMD EPYC), summing to 35 min.", "Together these used 17 vCPU-hours.", "Its runs, timed or not, include those on the perfect crystal, but not any shared ones behind its elements' energies and its competing phases."]}}